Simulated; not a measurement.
{"formula": "TlRhMo2O8", "space_group": "P-3m1", "property": "refractive index and optical absorption", "method": {"name": "r²SCAN by independent particles, moved to HSE06's gap, without excitons, local fields, phonons or spin–orbit coupling", "program": "dft", "known_error": "In our tests on 54 crystals with direct gaps over 1.2 eV, it missed the refractive index measured below the gap by 3% on average, while Abbe numbers were about a quarter too high, and absorption near the edge was often only half the measured."}, "notes": ["If p, d or f levels of Tl form a band edge, spin–orbit coupling mixes them, which can brighten a weak or forbidden transition, though not one that parity forbids, and can shrink the spread between polarisations.", "If this gap lies between the filled and the empty d levels of Rh, excitations within that shell can absorb light far below it.", "The onsets share the error of HSE06's gap. In our tests on 13 compounds of Ru, Rh or Os without moments, to which it gave under 2.3 eV, HSE06's gap was always wider than the measured one, by 0.35 eV on average.", "Coordinates of k are in the reciprocal axes of the conventional cell.", "The remaining notes are on the crystal's structure and ground state.", "In our tests on compounds of Rh, Ir, Pd, Pt or Au with oxygen or a halogen, the gap in r²SCAN was typically 30 to 50% narrower than HSE06's, which may itself be too wide."], "structure": {"cell": {"a": 5.702, "c": 7.348}, "sites": [["Tl", "1a", 0, 0, 0], ["Rh", "1b", 0, 0, 0.5], ["Mo", "2d", "1/3", "2/3", 0.2661], ["O", "2d", "1/3", "2/3", 0.0315], ["O", "6i", 0.1617, 0.8383, 0.3399]], "relaxed_in": "r²SCAN", "starting_structure": "a calculated one from the Alexandria database"}, "values": {"refractive_index_at_long_wavelengths": 2.12, "electronic_permittivity": 4.51, "refractive_index_at_589_nm": 2.21, "refractive_index_at_589_nm_by_polarisation": {"across c": 2.26, "along c": 2.12}, "birefringence_at_long_wavelengths": 0.088, "birefringence_at_589_nm": 0.133, "abbe_number": 16, "onset_of_direct_absorption_at_1_per_μm_eV": 3.56, "onset_above_band_gap_eV": 0.13, "onset_of_direct_absorption_at_10_per_μm_eV": 3.56, "direct_absorption_at_589_nm_per_μm": 0, "efficiency_of_an_ideal_solar_cell_0.5_μm_thick_by_direct_absorption_percent": 1.0}, "ground_state": {"method": "r²SCAN", "program": "dft", "energy_above_hull_meV_per_atom": 19, "magnetic_order": "none"}, "notes_on_the_results": {"notes": ["Every transition is moved up by 1.37 eV, which makes the least direct gap 3.56 eV, as in HSE06. The band gap in HSE06 is 3.43 eV, and without phonons nothing is absorbed between the two.", "The transition across r²SCAN's least direct gap, at a point near k = (0.17, 0.17, 0), is weak: its Kane energy 2|p|²/m is 0.16 eV, as a mean over polarisations (0.24 across c and 0.00 along c). The first transition at that point whose mean Kane energy is 1 eV or more lies 1.90 eV higher. But absorption is strong just above that gap, so the transition across the least direct gap doesn't describe the edge.", "Some polarisation reaches 1 per μm at 3.56 eV, and at 3.82 eV all of them do, a spread of 0.26 eV. By axis, it is first reached at 3.56 eV across c and 3.82 eV along c.", "Up to 11 eV, the mean ε₂, smoothed by 0.1 eV, has 5 peaks, of which the lowest in energy and the most prominent are 1.4 at 4.2 eV, 6.1 at 5.2 eV, 8.4 at 6.6 eV and 6.4 at 9.2 eV."]}, "run_times": {"this_property": ["HSE06 single point with band energies (12 atoms, 48 k-points, bands at 6 k-points): 29 s on 16 vCPUs (Intel Xeon).", "r²SCAN single point with independent-particle optics (12 atoms, 100 k-points, 110 bands, k·p interpolation between the k-points): 59 s on 4 vCPUs (Intel Xeon).", "r²SCAN single point with independent-particle optics (12 atoms, 100 k-points, 1 k-point for the optics, 34 empty bands): 20 s on 4 vCPUs (Intel Xeon).", "Together these used 13 vCPU-minutes."]}}